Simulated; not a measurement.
{"material": "V on ZnS(110)", "family": "semiconductors under one contact", "design": {"semiconductor": "ZnS", "face": "(110)", "contact": "V"}, "name": "V on ZnS(110)", "semiconductor": "ZnS", "semiconductor_face": "(110)", "contact": "V", "contact_structure": "bcc", "contact_space_group": "Im-3m", "spin": "none, so any magnetic order is left out", "terminating_element": null, "segregated_element": null, "method": "Periodic cells of alternating semiconductor and contact, each with two interfaces and its own orientation of the contact, which takes the strain. The learned potential PET-MAD chose each cell's endings and arrangement. Our DFT code then relaxed all but the semiconductor's middle in r²SCAN (PAW, 480 eV). A barrier joins r²SCAN's Fermi level to the bulk's HSE06 band edges through the electrostatic potential in that middle, with spin–orbit coupling in the valence edge. It and the interface energy are means of the cell's two interfaces. The interface energy is against the bulk semiconductor and the strained contact, whose strain energy is the learned potential's, at the chemical potentials given, which are in the middle of any range that is left free, and against the pure element for any added atoms. That with no reservoir has each cell at the potentials that favour it least, of those that the two crystals allow. A relaxation has settled once its forces are under 0.12 eV/Å and the next step promises under 0.03 eV, or once they are under 0.35 eV/Å and two steps have gained under 0.03 eV.", "check_against_measurements": {"summary": "The calculated electron barriers were compared with 84 published values, for cleanly laid metals and a few silicides on 16 semiconductors, and their difference between two semiconductors under one contact was 0.42 eV off (root mean square), or 0.38 eV without two partly finished cases. Diamond, SiC, GaN and ZnO were then set aside, as their barriers had been 0.6 to 1.2 eV off in separate checks of changing the contact, and on the other eleven it was 0.30 eV off, against 0.58 eV for predicting none, with barriers that were 0.16 eV too low on average, and nearly 0.4 eV on ZnS, ZnTe and CdTe. The difference between two contacts on one III–V crystal was worse than predicting none, and so was that between two nitrides or other such compounds on Si or Ge. On Ge, counting a later comparison, six of the seven contacts that were calculated under 0.35 eV measure 0.49 to 0.60. The ordered alloys, InAs, GaSb, AlSb, AlP, BP, BAs, BeTe, CdSe, the polar faces of CdS, compound contacts on any of these but Si and Ge, hole barriers, interface energies and the effect of changing the face are unchecked.", "properties": {"electron barrier": {"bar": "missed, with an error in a change of 0.42 eV, against a bar of 0.40 and 1.50 for predicting no change, once two partly finished cases are counted", "least_change_taken_as_resolved": "0.45 eV"}}, "failed": {"a barrier's change between two contacts on one III–V crystal": "an error in a change of 0.22 eV, against a bar of 0.40 and 0.17 for predicting no change", "a barrier's change between two nitrides or other such compounds on Si or Ge": "an error in a change of 0.36 eV, against a bar of 0.40 and 0.26 for predicting no change"}}, "notes": ["every interface is clean and at 0 K; the search lets the outer 3 to 4 Å of each crystal mix, which for a reactive metal can take up most or all of the contact, as that may be only 11 Å thick", "the search is short and can miss the lowest arrangement, and the barriers have no image lowering or band bending", "the k-mesh is shifted to leave out the zone's centre, so states at a band's very edge aren't sampled; a negative barrier means that the Fermi level lies in the band, and its size is rough", "VASP supplied the band edges' small steps from the k-mesh to the true extrema, and the spin–orbit shift"], "caution": "Some of these results are doubtful; see the notes after them.", "electron_barrier_eV": 0.89, "hole_barrier_eV": 2.47, "hse06_band_gap_eV": 3.36, "interface_energy_J_per_m2": 0.1, "interface_energy_with_no_reservoir_J_per_m2": 0.94, "values_are": "means over the cells", "cells_without_a_result": 0, "barrier_standard_error_eV": 0.12, "barrier_standard_error_is": "from these cells' scatter", "chemical_potentials_against_the_elements_eV": {"Zn": -0.98, "S": -0.98, "V": 0.0}, "cells": [{"contact_face": "(100)", "contact_strains_percent": [4.3, -1.7], "area_angstrom2": 82.1, "formula": "S61V81Zn54", "electron_barrier_eV": 0.63, "hole_barrier_eV": 2.73, "interface_energy_J_per_m2": -0.01, "k_mesh": [4, 4, 1], "largest_force_eV_per_angstrom": 0.095, "relaxation_settled": true, "thickest_mixed_layer_angstrom": 0.0, "contact_atoms": 81, "contact_atoms_over_3.6_angstrom_from_the_semiconductors": 45, "structure_from_the_learned_potential": {"lattice_angstrom": [[7.62, 5.388, 0.0], [-7.62, 5.388, 0.0], [4.582, 1.369, 40.873]], "species": ["V", "V", "V", "V", "V", "V", "V", "V", "V", "V", "V", "V", "V", "V", "V", "V", "V", "V", "V", "V", "V", "V", "V", "V", "V", "V", "V", "S", "S", "S", "S", "S", "S", "Zn", "Zn", "Zn", "Zn", "S", "S", "Zn", "S", "S", "Zn", "Zn", "S", "S", "Zn", "S", "Zn", "S", "Zn", "Zn", "Zn", "Zn", "Zn", "Zn", "S", "S", "S", "S", "S", "S", "S", "S", "Zn", "Zn", "Zn", "Zn", "S", "S", "S", "S", "Zn", "Zn", "Zn", "Zn", "S", "S", "S", "S", "Zn", "Zn", "Zn", "Zn", "S", "S", "S", "S", "Zn", "Zn", "Zn", "Zn", "S", "S", "S", "S", "Zn", "Zn", "Zn", "Zn", "S", "S", "S", "S", "Zn", "Zn", "Zn", "Zn", "S", "S", "S", "S", "Zn", "Zn", "Zn", "Zn", "S", "S", "S", "S", "Zn", "Zn", "Zn", "Zn", "Zn", "Zn", "Zn", "Zn", "S", "S", "S", "S", "Zn", "Zn", "Zn", "S", "S", "S", "S", "S", "S", "S", "V", "V", "V", "V", "V", "V", "V", "V", "V", "V", "V", "V", "V", "V", "V", "V", "V", "V", "V", "V", "V", "V", "V", "V", "V", "V", "V", "V", "V", "V", "V", "V", "V", "V", "V", "V", "V", "V", "V", "V", "V", "V", "V", "V", "V", "V", "V", "V", "V", "V", "V", "V", "V", "V"], "cartesian_positions_angstrom": [[-4.98, 5.816, -18.201], [-2.427, 4.013, -18.189], [0.962, 8.804, -18.198], [0.107, 2.225, -18.187], [-0.74, 6.408, -18.188], [3.497, 7.017, -18.192], [-3.278, 8.211, -18.181], [6.04, 5.221, -18.181], [1.791, 4.615, -18.166], [-2.861, 6.126, -16.75], [3.92, 4.935, -16.736], [-2.004, 1.938, -16.733], [2.221, 2.529, -16.724], [-1.163, 8.523, -16.735], [1.384, 6.716, -16.723], [-4.524, 3.714, -16.686], [-7.102, 5.542, -16.687], [-0.314, 4.322, -16.637], [-2.421, 4.018, -15.341], [-4.998, 5.886, -15.33], [0.98, 8.769, -15.345], [0.1, 2.186, -15.282], [1.871, 4.621, -15.26], [-0.761, 6.507, -15.256], [6.014, 5.29, -15.232], [3.544, 7.035, -15.207], [-3.3, 8.206, -15.192], [3.936, 4.936, -14.303], [-2.874, 6.024, -14.268], [-1.129, 8.612, -14.259], [1.398, 6.723, -14.214], [2.102, 2.483, -14.116], [-1.947, 2.041, -14.082], [-0.282, 4.4, -13.808], [-4.64, 3.927, -13.768], [-6.946, 5.281, -13.679], [-1.932, 2.631, -11.48], [-0.045, 3.998, -11.522], [-3.834, 3.95, -11.504], [1.998, 2.883, -11.44], [0.081, 9.633, -11.421], [3.834, 4.199, -11.387], [-1.873, 8.486, -11.115], [1.854, 8.31, -10.954], [-1.89, 6.755, -9.606], [-5.683, 6.798, -9.623], [-3.815, 5.42, -9.601], [5.708, 6.748, -9.548], [-0.046, 5.348, -9.572], [1.867, 6.67, -9.446], [0.031, 10.876, -9.444], [3.825, 5.373, -9.439], [-1.897, 8.066, -7.61], [1.922, 2.698, -7.637], [-1.917, 2.717, -7.631], [1.898, 8.101, -7.562], [-3.82, 4.074, -7.683], [0.0, 4.038, -7.658], [-0.003, 9.447, -7.62], [3.827, 4.032, -7.57], [1.906, 6.729, -5.708], [-1.899, 6.719, -5.729], [-1.906, 1.368, -5.738], [1.902, 1.35, -5.741], [-3.816, 5.383, -5.713], [-0.006, 0.013, -5.688], [0.004, 5.372, -5.713], [3.822, 5.399, -5.677], [-3.81, 4.041, -3.81], [0.0, 9.429, -3.81], [0.0, 4.041, -3.81], [3.81, 4.041, -3.81], [-1.905, 8.082, -3.81], [1.905, 2.694, -3.81], [1.905, 8.082, -3.81], [-1.905, 2.694, -3.81], [-1.905, 6.735, -1.905], [1.905, 1.347, -1.905], [1.905, 6.735, -1.905], [-1.905, 1.347, -1.905], [0.0, 0.0, -1.905], [3.81, 5.388, -1.905], [-3.81, 5.388, -1.905], [0.0, 5.388, -1.905], [0.0, 9.429, 0.0], [3.81, 4.041, 0.0], [-3.81, 4.041, 0.0], [0.0, 4.041, 0.0], [1.905, 2.694, 0.0], [-1.905, 2.694, 0.0], [-1.905, 8.082, 0.0], [1.905, 8.082, 0.0], [1.905, 1.347, 1.905], [-1.905, 1.347, 1.905], [-1.905, 6.735, 1.905], [1.905, 6.735, 1.905], [3.81, 5.388, 1.905], [0.0, 5.388, 1.905], [-7.62, 5.388, 1.905], [-3.81, 5.388, 1.905], [3.81, 4.041, 3.81], [0.0, 4.041, 3.81], [0.0, 9.429, 3.81], [-3.81, 4.041, 3.81], [-1.905, 2.694, 3.81], [1.905, 8.082, 3.81], [1.905, 2.694, 3.81], [-1.905, 8.082, 3.81], [-1.918, 1.357, 5.77], [1.899, 6.72, 5.703], [1.928, 1.362, 5.742], [-1.916, 6.75, 5.735], [-0.019, 5.394, 5.674], [-3.804, 5.379, 5.697], [3.812, 5.368, 5.719], [0.005, 0.028, 5.691], [-0.034, 9.49, 7.618], [0.024, 3.968, 7.566], [3.793, 4.088, 7.719], [-3.793, 3.999, 7.632], [1.856, 8.153, 7.51], [-1.901, 8.114, 7.635], [1.914, 2.594, 7.743], [-1.879, 2.651, 7.719], [-0.096, 5.626, 9.049], [-3.849, 5.713, 9.138], [3.921, 5.754, 9.288], [0.045, 10.626, 9.739], [1.843, 6.783, 9.457], [-5.76, 6.726, 9.658], [-1.907, 6.805, 9.565], [5.827, 6.865, 9.808], [0.757, 8.4, 10.71], [-0.799, 9.339, 12.23], [5.923, 7.866, 12.15], [3.447, 9.796, 12.703], [-0.021, 4.943, 12.651], [4.314, 5.698, 12.781], [-2.468, 6.91, 12.763], [2.563, 3.223, 12.688], [1.694, 7.422, 12.837], [0.768, 11.536, 12.834], [2.129, 5.299, 13.701], [-4.625, 6.531, 13.691], [-2.107, 4.752, 13.685], [3.795, 7.739, 13.81], [-2.968, 8.954, 13.724], [1.375, 9.511, 13.862], [-0.386, 7.073, 13.765], [0.472, 2.901, 13.708], [6.357, 5.91, 13.91], [5.95, 8.023, 15.166], [-0.829, 9.211, 15.19], [0.009, 5.014, 15.182], [3.412, 9.824, 15.241], [-2.52, 6.827, 15.221], [4.236, 5.628, 15.274], [2.554, 3.224, 15.196], [1.718, 7.409, 15.298], [0.877, 11.604, 15.293], [3.839, 7.724, 16.721], [-2.094, 4.72, 16.658], [2.127, 5.315, 16.68], [-2.94, 8.918, 16.683], [-0.416, 7.123, 16.683], [-4.63, 6.532, 16.679], [1.284, 9.513, 16.738], [6.363, 5.922, 16.725], [0.428, 2.935, 16.665], [-2.522, 6.831, 18.19], [-0.832, 9.224, 18.219], [0.874, 11.629, 18.224], [0.019, 5.036, 18.187], [1.713, 7.423, 18.23], [3.412, 9.832, 18.218], [2.559, 3.241, 18.192], [4.245, 5.631, 18.224], [5.948, 8.036, 18.198], [-2.088, 4.753, 19.682], [-0.406, 7.147, 19.686], [1.294, 9.546, 19.696], [0.444, 2.964, 19.676], [2.139, 5.347, 19.696], [3.84, 7.748, 19.7], [-4.626, 6.554, 19.69], [-2.938, 8.944, 19.691], [6.371, 5.954, 19.699], [5.959, 8.065, 21.173], [0.031, 5.067, 21.166], [1.722, 7.47, 21.168], [0.877, 11.66, 21.174], [2.568, 3.273, 21.16], [4.264, 5.672, 21.186], [3.416, 9.863, 21.17], [-2.512, 6.871, 21.167], [-0.815, 9.266, 21.17]]}, "structure_relaxed_in_r2scan": {"lattice_angstrom": [[7.62, 5.388, 0.0], [-7.62, 5.388, 0.0], [4.562, 1.319, 40.738]], "species": ["V", "V", "V", "V", "V", "V", "V", "V", "V", "V", "V", "V", "V", "V", "V", "V", "V", "V", "V", "V", "V", "V", "V", "V", "V", "V", "V", "S", "S", "S", "S", "S", "S", "Zn", "Zn", "Zn", "Zn", "S", "S", "Zn", "S", "S", "Zn", "Zn", "S", "S", "Zn", "S", "Zn", "S", "Zn", "Zn", "Zn", "Zn", "Zn", "Zn", "S", "S", "S", "S", "S", "S", "S", "S", "Zn", "Zn", "Zn", "Zn", "S", "S", "S", "S", "Zn", "Zn", "Zn", "Zn", "S", "S", "S", "S", "Zn", "Zn", "Zn", "Zn", "S", "S", "S", "S", "Zn", "Zn", "Zn", "Zn", "S", "S", "S", "S", "Zn", "Zn", "Zn", "Zn", "S", "S", "S", "S", "Zn", "Zn", "Zn", "Zn", "S", "S", "S", "S", "Zn", "Zn", "Zn", "Zn", "S", "S", "S", "S", "Zn", "Zn", "Zn", "Zn", "Zn", "Zn", "Zn", "Zn", "S", "S", "S", "S", "Zn", "Zn", "Zn", "S", "S", "S", "S", "S", "S", "S", "V", "V", "V", "V", "V", "V", "V", "V", "V", "V", "V", "V", "V", "V", "V", "V", "V", "V", "V", "V", "V", "V", "V", "V", "V", "V", "V", "V", "V", "V", "V", "V", "V", "V", "V", "V", "V", "V", "V", "V", "V", "V", "V", "V", "V", "V", "V", "V", "V", "V", "V", "V", "V", "V"], "cartesian_positions_angstrom": [[-4.98, 5.824, -18.163], [-2.424, 4.027, -18.146], [0.963, 8.822, -18.152], [0.096, 2.242, -18.139], [-0.753, 6.434, -18.15], [3.495, 7.022, -18.141], [-3.275, 8.222, -18.135], [6.028, 5.241, -18.14], [1.797, 4.623, -18.123], [-2.863, 6.121, -16.729], [3.911, 4.935, -16.71], [-2.009, 1.95, -16.689], [2.214, 2.524, -16.703], [-1.162, 8.538, -16.712], [1.373, 6.715, -16.724], [-4.541, 3.714, -16.678], [-7.097, 5.524, -16.678], [-0.315, 4.33, -16.652], [-2.43, 4.007, -15.348], [-4.976, 5.909, -15.376], [0.981, 8.748, -15.33], [0.088, 2.171, -15.3], [1.882, 4.588, -15.249], [-0.779, 6.509, -15.236], [6.008, 5.297, -15.2], [3.549, 7.034, -15.17], [-3.306, 8.182, -15.136], [3.936, 4.927, -14.273], [-2.87, 6.005, -14.238], [-1.116, 8.626, -14.233], [1.383, 6.68, -14.24], [2.062, 2.466, -14.045], [-1.941, 2.071, -14.005], [-0.292, 4.379, -13.836], [-4.653, 3.958, -13.775], [-6.93, 5.316, -13.759], [-1.932, 2.61, -11.52], [-0.043, 3.985, -11.527], [-3.827, 3.947, -11.495], [1.999, 2.87, -11.51], [0.077, 9.624, -11.411], [3.842, 4.176, -11.362], [-1.858, 8.47, -11.144], [1.856, 8.314, -10.982], [-1.889, 6.74, -9.603], [-5.68, 6.795, -9.626], [-3.816, 5.406, -9.642], [5.713, 6.75, -9.54], [-0.041, 5.33, -9.616], [1.87, 6.669, -9.453], [0.032, 10.865, -9.47], [3.832, 5.374, -9.454], [-1.893, 8.057, -7.637], [1.924, 2.691, -7.668], [-1.917, 2.721, -7.652], [1.899, 8.093, -7.583], [-3.822, 4.071, -7.675], [0.005, 4.038, -7.657], [-0.002, 9.442, -7.609], [3.829, 4.027, -7.562], [1.907, 6.73, -5.702], [-1.899, 6.724, -5.723], [-1.906, 1.372, -5.729], [1.904, 1.356, -5.735], [-3.817, 5.384, -5.736], [-0.006, 0.014, -5.708], [0.004, 5.371, -5.737], [3.824, 5.399, -5.697], [-3.81, 4.041, -3.81], [0.0, 9.429, -3.81], [0.0, 4.041, -3.81], [3.81, 4.041, -3.81], [-1.905, 8.082, -3.81], [1.905, 2.694, -3.81], [1.905, 8.082, -3.81], [-1.905, 2.694, -3.81], [-1.905, 6.735, -1.905], [1.905, 1.347, -1.905], [1.905, 6.735, -1.905], [-1.905, 1.347, -1.905], [0.0, 0.0, -1.905], [3.81, 5.388, -1.905], [-3.81, 5.388, -1.905], [0.0, 5.388, -1.905], [0.0, 9.429, 0.0], [3.81, 4.041, 0.0], [-3.81, 4.041, 0.0], [0.0, 4.041, 0.0], [1.905, 2.694, 0.0], [-1.905, 2.694, 0.0], [-1.905, 8.082, 0.0], [1.905, 8.082, 0.0], [1.905, 1.347, 1.905], [-1.905, 1.347, 1.905], [-1.905, 6.735, 1.905], [1.905, 6.735, 1.905], [3.81, 5.388, 1.905], [0.0, 5.388, 1.905], [-7.62, 5.388, 1.905], [-3.81, 5.388, 1.905], [3.81, 4.041, 3.81], [0.0, 4.041, 3.81], [0.0, 9.429, 3.81], [-3.81, 4.041, 3.81], [-1.905, 2.694, 3.81], [1.905, 8.082, 3.81], [1.905, 2.694, 3.81], [-1.905, 8.082, 3.81], [-1.917, 1.363, 5.752], [1.901, 6.721, 5.693], [1.928, 1.366, 5.729], [-1.915, 6.75, 5.722], [-0.019, 5.394, 5.691], [-3.804, 5.378, 5.714], [3.817, 5.369, 5.739], [0.004, 0.035, 5.707], [-0.027, 9.485, 7.595], [0.018, 3.978, 7.572], [3.796, 4.088, 7.718], [-3.788, 3.998, 7.625], [1.854, 8.149, 7.532], [-1.893, 8.117, 7.654], [1.913, 2.604, 7.752], [-1.871, 2.627, 7.755], [-0.079, 5.634, 9.081], [-3.846, 5.708, 9.161], [3.919, 5.751, 9.328], [0.043, 10.619, 9.769], [1.848, 6.803, 9.472], [-5.753, 6.731, 9.645], [-1.908, 6.802, 9.558], [5.832, 6.849, 9.796], [0.744, 8.424, 10.794], [-0.832, 9.325, 12.351], [5.923, 7.927, 12.276], [3.461, 9.816, 12.708], [-0.036, 4.912, 12.676], [4.343, 5.726, 12.773], [-2.46, 6.951, 12.778], [2.565, 3.238, 12.681], [1.697, 7.419, 12.844], [0.756, 11.54, 12.837], [2.146, 5.32, 13.709], [-4.643, 6.536, 13.69], [-2.12, 4.777, 13.708], [3.795, 7.757, 13.837], [-2.996, 8.981, 13.752], [1.378, 9.524, 13.878], [-0.374, 7.071, 13.762], [0.504, 2.895, 13.754], [6.36, 5.93, 13.941], [5.958, 8.041, 15.23], [-0.831, 9.218, 15.247], [0.015, 5.01, 15.203], [3.424, 9.835, 15.254], [-2.505, 6.845, 15.231], [4.251, 5.654, 15.274], [2.562, 3.233, 15.216], [1.715, 7.422, 15.298], [0.878, 11.602, 15.296], [3.839, 7.742, 16.72], [-2.085, 4.737, 16.668], [2.139, 5.332, 16.683], [-2.936, 8.939, 16.691], [-0.404, 7.117, 16.685], [-4.624, 6.539, 16.679], [1.299, 9.516, 16.73], [6.368, 5.93, 16.722], [0.45, 2.928, 16.684], [-2.515, 6.842, 18.158], [-0.826, 9.224, 18.204], [0.879, 11.624, 18.199], [0.024, 5.026, 18.156], [1.707, 7.432, 18.199], [3.421, 9.829, 18.184], [2.573, 3.245, 18.168], [4.258, 5.636, 18.196], [5.951, 8.043, 18.179], [-2.096, 4.745, 19.63], [-0.407, 7.145, 19.638], [1.292, 9.538, 19.658], [0.447, 2.956, 19.637], [2.138, 5.337, 19.645], [3.818, 7.734, 19.656], [-4.634, 6.54, 19.647], [-2.941, 8.933, 19.649], [6.37, 5.945, 19.664], [5.938, 8.038, 21.101], [0.003, 5.037, 21.095], [1.707, 7.45, 21.098], [0.859, 11.64, 21.117], [2.553, 3.255, 21.114], [4.258, 5.648, 21.119], [3.402, 9.842, 21.102], [-2.528, 6.835, 21.096], [-0.84, 9.244, 21.104]]}}, {"contact_face": "(110)", "contact_strains_percent": [4.3, 4.3], "area_angstrom2": 41.1, "formula": "S28V40Zn22", "electron_barrier_eV": 0.73, "hole_barrier_eV": 2.63, "interface_energy_J_per_m2": 0.06, "k_mesh": [6, 4, 1], "largest_force_eV_per_angstrom": 0.061, "relaxation_settled": true, "thickest_mixed_layer_angstrom": 0.6, "contact_atoms": 40, "contact_atoms_over_3.6_angstrom_from_the_semiconductors": 23, "structure_from_the_learned_potential": {"lattice_angstrom": [[0.0, 5.388, 0.0], [-7.62, 0.0, 0.0], [-3.202, 0.934, 37.869]], "species": ["V", "V", "V", "V", "V", "V", "V", "V", "V", "V", "V", "V", "S", "S", "S", "V", "S", "S", "Zn", "Zn", "Zn", "Zn", "S", "S", "S", "S", "Zn", "Zn", "S", "S", "Zn", "Zn", "S", "S", "Zn", "Zn", "S", "S", "Zn", "Zn", "S", "S", "Zn", "Zn", "S", "S", "Zn", "Zn", "S", "S", "Zn", "Zn", "S", "S", "Zn", "Zn", "Zn", "Zn", "S", "S", "S", "V", "V", "S", "V", "S", "V", "V", "V", "V", "V", "V", "V", "V", "V", "V", "V", "V", "V", "V", "V", "V", "V", "V", "V", "V", "V", "V", "V", "V"], "cartesian_positions_angstrom": [[-5.938, 1.733, -16.137], [-5.861, 4.394, -16.061], [-3.297, 5.283, -16.054], [-0.84, 0.811, -16.032], [-3.332, 2.622, -16.024], [-0.812, 3.508, -16.003], [-4.662, 0.9, -14.238], [-7.169, 2.53, -14.084], [-7.117, 5.187, -14.057], [-2.105, 4.42, -14.006], [-4.596, 3.531, -13.996], [-2.082, 1.722, -13.983], [-3.539, 5.452, -12.466], [-0.486, 1.092, -12.411], [-6.188, 3.78, -12.308], [-5.83, 1.489, -12.233], [-5.704, 1.347, -9.673], [-1.906, 1.496, -9.571], [-3.746, 0.283, -9.219], [-0.05, 0.326, -9.144], [-5.71, 2.711, -7.715], [-1.914, 2.688, -7.615], [-7.618, 4.037, -7.619], [-3.814, 4.044, -7.632], [-5.714, 1.379, -5.771], [-1.904, 1.344, -5.713], [-3.823, 0.008, -5.697], [0.015, 0.009, -5.691], [-3.81, 4.041, -3.81], [0.0, 4.041, -3.81], [-1.905, 2.694, -3.81], [-5.715, 2.694, -3.81], [-1.905, 1.347, -1.905], [-5.715, 1.347, -1.905], [0.0, 0.0, -1.905], [-3.81, 0.0, -1.905], [0.0, 4.041, 0.0], [-3.81, 4.041, 0.0], [-5.715, 2.694, 0.0], [-1.905, 2.694, 0.0], [-5.715, 1.347, 1.905], [-1.905, 1.347, 1.905], [-3.81, 0.0, 1.905], [0.0, 0.0, 1.905], [-3.81, 4.041, 3.81], [0.0, 4.041, 3.81], [-1.905, 2.694, 3.81], [-5.715, 2.694, 3.81], [-1.89, 1.358, 5.739], [-5.733, 1.347, 5.734], [-0.007, -0.022, 5.728], [-3.806, 0.033, 5.668], [-3.819, 4.024, 7.538], [0.0, 4.051, 7.697], [-5.72, 2.71, 7.611], [-1.906, 2.697, 7.654], [-3.769, 5.444, 9.295], [-0.054, 5.52, 9.494], [-1.966, 1.393, 9.58], [-5.709, 1.417, 9.619], [-3.566, 3.969, 11.242], [-5.532, 2.729, 11.713], [-5.099, 0.214, 11.736], [-7.175, 4.678, 11.787], [-2.774, 1.943, 11.931], [-0.366, 2.008, 12.328], [-3.906, 4.444, 13.612], [-1.413, 5.427, 13.632], [-6.532, 0.842, 13.719], [-6.553, 3.549, 13.762], [-4.088, 1.742, 13.85], [-1.563, 2.718, 14.07], [-5.296, 2.657, 15.798], [-5.27, 5.334, 15.785], [-0.222, 4.477, 15.713], [-2.824, 3.607, 15.831], [-0.162, 1.729, 15.853], [-2.703, 0.84, 15.787], [-6.55, 3.557, 17.782], [-6.562, 0.846, 17.795], [-1.468, 5.353, 17.797], [-4.012, 4.453, 17.795], [-1.465, 2.656, 17.797], [-4.02, 1.739, 17.784], [-0.192, 4.448, 19.792], [-0.188, 1.756, 19.801], [-2.759, 0.843, 19.802], [-5.284, 5.342, 19.802], [-2.744, 3.538, 19.794], [-5.27, 2.654, 19.805]]}, "structure_relaxed_in_r2scan": {"lattice_angstrom": [[0.0, 5.388, 0.0], [-7.62, 0.0, 0.0], [-3.185, 0.918, 37.725]], "species": ["V", "V", "V", "V", "V", "V", "V", "V", "V", "V", "V", "V", "S", "S", "S", "V", "S", "S", "Zn", "Zn", "Zn", "Zn", "S", "S", "S", "S", "Zn", "Zn", "S", "S", "Zn", "Zn", "S", "S", "Zn", "Zn", "S", "S", "Zn", "Zn", "S", "S", "Zn", "Zn", "S", "S", "Zn", "Zn", "S", "S", "Zn", "Zn", "S", "S", "Zn", "Zn", "Zn", "Zn", "S", "S", "S", "V", "V", "S", "V", "S", "V", "V", "V", "V", "V", "V", "V", "V", "V", "V", "V", "V", "V", "V", "V", "V", "V", "V", "V", "V", "V", "V", "V", "V"], "cartesian_positions_angstrom": [[-5.943, 1.723, -16.08], [-5.857, 4.4, -15.997], [-3.301, 5.276, -16.001], [-0.853, 0.823, -15.989], [-3.334, 2.639, -15.96], [-0.826, 3.524, -15.939], [-4.64, 0.895, -14.18], [-7.178, 2.51, -14.035], [-7.098, 5.155, -14.052], [-2.083, 4.359, -13.924], [-4.564, 3.542, -13.918], [-2.107, 1.764, -13.951], [-3.583, 5.366, -12.373], [-0.499, 1.03, -12.399], [-6.232, 3.713, -12.238], [-5.8, 1.427, -12.222], [-5.698, 1.345, -9.649], [-1.909, 1.518, -9.552], [-3.731, 0.24, -9.334], [-0.058, 0.318, -9.192], [-5.706, 2.719, -7.731], [-1.923, 2.692, -7.606], [-7.621, 4.045, -7.622], [-3.811, 4.059, -7.647], [-5.714, 1.384, -5.763], [-1.905, 1.344, -5.697], [-3.826, 0.009, -5.717], [0.016, 0.011, -5.704], [-3.81, 4.041, -3.81], [0.0, 4.041, -3.81], [-1.905, 2.694, -3.81], [-5.715, 2.694, -3.81], [-1.905, 1.347, -1.905], [-5.715, 1.347, -1.905], [0.0, 0.0, -1.905], [-3.81, 0.0, -1.905], [0.0, 4.041, 0.0], [-3.81, 4.041, 0.0], [-5.715, 2.694, 0.0], [-1.905, 2.694, 0.0], [-5.715, 1.347, 1.905], [-1.905, 1.347, 1.905], [-3.81, 0.0, 1.905], [0.0, 0.0, 1.905], [-3.81, 4.041, 3.81], [0.0, 4.041, 3.81], [-1.905, 2.694, 3.81], [-5.715, 2.694, 3.81], [-1.889, 1.358, 5.724], [-5.731, 1.348, 5.729], [-0.005, -0.023, 5.742], [-3.805, 0.038, 5.676], [-3.821, 4.02, 7.526], [0.01, 4.055, 7.696], [-5.713, 2.7, 7.633], [-1.9, 2.704, 7.652], [-3.778, 5.439, 9.305], [-0.043, 5.539, 9.508], [-1.967, 1.382, 9.534], [-5.703, 1.442, 9.639], [-3.512, 3.995, 11.242], [-5.49, 2.758, 11.783], [-5.07, 0.199, 11.772], [-7.138, 4.668, 11.73], [-2.776, 1.961, 11.986], [-0.409, 1.996, 12.368], [-3.902, 4.466, 13.653], [-1.407, 5.45, 13.711], [-6.543, 0.839, 13.717], [-6.607, 3.573, 13.768], [-4.118, 1.776, 13.834], [-1.617, 2.756, 14.094], [-5.305, 2.666, 15.807], [-5.286, 5.34, 15.761], [-0.223, 4.479, 15.735], [-2.842, 3.62, 15.862], [-0.152, 1.725, 15.875], [-2.72, 0.852, 15.791], [-6.556, 3.54, 17.752], [-6.56, 0.84, 17.759], [-1.471, 5.348, 17.773], [-4.004, 4.437, 17.745], [-1.457, 2.651, 17.794], [-4.003, 1.732, 17.752], [-0.181, 4.436, 19.743], [-0.185, 1.735, 19.756], [-2.743, 0.838, 19.756], [-5.279, 5.341, 19.743], [-2.728, 3.531, 19.753], [-5.266, 2.644, 19.761]]}}, {"contact_face": "(110)", "contact_strains_percent": [5.2, -4.6], "area_angstrom2": 82.1, "formula": "S58V88Zn49", "electron_barrier_eV": 1.08, "hole_barrier_eV": 2.27, "interface_energy_J_per_m2": 0.14, "rough_electron_barriers_at_the_semiconductors_upper_and_lower_faces_from_the_field_in_its_middle_eV": [0.8, 1.37], "k_mesh": [4, 4, 1], "largest_force_eV_per_angstrom": 0.044, "relaxation_settled": true, "thickest_mixed_layer_angstrom": 0.6, "contact_atoms": 88, "contact_atoms_over_3.6_angstrom_from_the_semiconductors": 54, "structure_from_the_learned_potential": {"lattice_angstrom": [[7.62, 5.388, 0.0], [-7.62, 5.388, 0.0], [-0.584, -2.978, 40.048]], "species": ["V", "V", "V", "V", "V", "V", "V", "V", "V", "V", "V", "V", "V", "V", "V", "V", "V", "V", "V", "V", "V", "V", "V", "V", "V", "V", "S", "S", "S", "S", "S", "S", "Zn", "Zn", "S", "S", "Zn", "S", "S", "Zn", "Zn", "Zn", "Zn", "Zn", "Zn", "S", "Zn", "S", "S", "S", "S", "S", "S", "S", "Zn", "Zn", "Zn", "Zn", "S", "S", "S", "S", "Zn", "Zn", "Zn", "Zn", "S", "S", "S", "S", "Zn", "Zn", "Zn", "Zn", "S", "S", "S", "S", "Zn", "Zn", "Zn", "Zn", "S", "S", "S", "S", "Zn", "Zn", "Zn", "Zn", "S", "S", "S", "S", "Zn", "Zn", "Zn", "Zn", "S", "S", "S", "S", "Zn", "Zn", "Zn", "Zn", "S", "S", "S", "Zn", "S", "Zn", "Zn", "Zn", "Zn", "S", "Zn", "S", "Zn", "S", "Zn", "S", "Zn", "Zn", "Zn", "S", "S", "S", "S", "S", "V", "V", "V", "V", "V", "V", "V", "V", "V", "V", "S", "S", "S", "V", "V", "V", "V", "V", "V", "V", "V", "V", "V", "V", "V", "V", "V", "V", "V", "V", "V", "V", "V", "V", "V", "V", "V", "V", "V", "V", "V", "V", "V", "V", "V", "V", "V", "V", "V", "V", "V", "V", "V", "V", "V", "V", "V", "V", "V", "V", "V", "V", "V", "V", "V"], "cartesian_positions_angstrom": [[-6.587, 6.137, -15.902], [2.776, 2.85, -15.9], [-1.344, 1.582, -15.834], [-4.228, 5.35, -15.828], [0.414, 3.639, -15.829], [-0.711, 9.47, -15.823], [-2.465, 7.398, -15.829], [4.526, 4.897, -15.826], [3.935, 7.775, -15.788], [-0.115, 6.591, -15.784], [-1.905, 4.497, -15.766], [1.642, 8.643, -15.74], [2.177, 5.725, -15.727], [-4.537, 6.893, -13.842], [6.646, 5.528, -13.786], [0.687, 2.11, -13.825], [0.089, 5.077, -13.746], [-2.832, 8.834, -13.785], [-3.905, 3.914, -13.744], [-1.634, 2.992, -13.704], [1.951, 7.196, -13.64], [-2.196, 6.063, -13.653], [-0.416, 8.136, -13.621], [-6.196, 4.813, -13.63], [4.263, 6.259, -13.612], [2.383, 4.16, -13.618], [0.17, 6.568, -12.086], [-4.11, 5.498, -12.1], [3.84, 7.844, -12.056], [0.313, 3.497, -12.078], [-0.085, 9.832, -11.877], [3.913, 4.572, -11.89], [-1.39, 1.479, -11.622], [-2.1, 7.827, -11.536], [1.815, 1.477, -9.592], [1.987, 6.832, -9.517], [3.761, 5.426, -9.515], [-1.969, 6.81, -9.488], [5.791, 6.576, -9.436], [-3.958, 5.604, -9.477], [-7.468, 5.361, -9.385], [0.07, 5.741, -9.236], [1.869, 2.665, -7.646], [1.984, 8.032, -7.586], [-1.9, 2.73, -7.653], [-3.796, 4.08, -7.711], [-1.937, 8.134, -7.555], [3.775, 4.035, -7.648], [-0.015, 4.079, -7.651], [0.043, 9.35, -7.585], [1.919, 6.717, -5.679], [-1.912, 6.729, -5.707], [-1.904, 1.363, -5.744], [1.9, 1.349, -5.716], [-3.818, 5.376, -5.737], [0.001, -0.0, -5.718], [0.0, 5.389, -5.703], [3.819, 5.378, -5.726], [-3.81, 4.041, -3.81], [0.0, 9.429, -3.81], [0.0, 4.041, -3.81], [3.81, 4.041, -3.81], [-1.905, 8.082, -3.81], [1.905, 2.694, -3.81], [1.905, 8.082, -3.81], [-1.905, 2.694, -3.81], [-1.905, 6.735, -1.905], [1.905, 1.347, -1.905], [1.905, 6.735, -1.905], [-1.905, 1.347, -1.905], [0.0, 0.0, -1.905], [3.81, 5.388, -1.905], [-3.81, 5.388, -1.905], [0.0, 5.388, -1.905], [0.0, 9.429, 0.0], [3.81, 4.041, 0.0], [-3.81, 4.041, 0.0], [0.0, 4.041, 0.0], [1.905, 2.694, 0.0], [-1.905, 2.694, 0.0], [-1.905, 8.082, 0.0], [1.905, 8.082, 0.0], [1.905, 1.347, 1.905], [-1.905, 1.347, 1.905], [-1.905, 6.735, 1.905], [1.905, 6.735, 1.905], [3.81, 5.388, 1.905], [0.0, 5.388, 1.905], [-7.62, 5.388, 1.905], [-3.81, 5.388, 1.905], [3.81, 4.041, 3.81], [0.0, 4.041, 3.81], [0.0, 9.429, 3.81], [-3.81, 4.041, 3.81], [-1.905, 2.694, 3.81], [1.905, 8.082, 3.81], [1.905, 2.694, 3.81], [-1.905, 8.082, 3.81], [-1.886, 1.335, 5.705], [1.906, 6.702, 5.684], [1.898, 1.36, 5.732], [-1.917, 6.744, 5.743], [-0.023, 5.385, 5.721], [-3.817, 5.387, 5.711], [3.825, 5.381, 5.703], [0.018, -0.02, 5.723], [3.814, 4.047, 7.629], [0.037, 9.388, 7.642], [-3.807, 3.966, 7.614], [-1.836, 2.718, 7.558], [-0.031, 4.126, 7.712], [1.871, 2.755, 7.603], [1.892, 8.024, 7.568], [-1.915, 8.072, 7.662], [-3.824, 5.427, 9.347], [5.864, 6.617, 9.369], [3.86, 5.433, 9.469], [1.826, 6.598, 9.421], [0.242, 10.696, 9.533], [-5.66, 6.87, 9.519], [-0.228, 5.4, 9.706], [-2.034, 6.897, 9.658], [-3.961, 7.52, 11.165], [2.21, 7.546, 11.418], [-1.266, 1.498, 11.531], [0.491, 9.543, 11.692], [-3.927, 4.73, 11.67], [-0.552, 4.394, 11.85], [4.045, 5.041, 11.852], [1.463, 2.385, 13.149], [-2.302, 4.765, 13.338], [2.327, 9.169, 13.36], [-0.885, 8.738, 13.386], [-4.559, 6.2, 13.474], [3.6, 3.436, 13.472], [2.923, 6.22, 13.57], [-7.277, 5.661, 13.611], [0.899, 4.617, 13.695], [-0.821, 2.68, 13.681], [5.418, 5.745, 13.682], [-2.409, 7.087, 13.632], [-3.222, 2.624, 13.899], [0.806, 7.121, 14.028], [1.563, 2.696, 15.516], [-3.195, 4.41, 15.616], [-1.238, 6.525, 15.565], [-1.872, 9.544, 15.611], [3.328, 4.786, 15.637], [2.668, 7.784, 15.698], [0.397, 8.771, 15.685], [-5.508, 5.293, 15.724], [-3.644, 7.325, 15.711], [-0.785, 3.764, 15.834], [5.006, 6.948, 15.852], [-0.274, 0.894, 15.89], [1.061, 5.691, 15.886], [0.711, 7.139, 17.876], [-5.149, 3.803, 17.8], [0.146, 10.049, 17.876], [5.391, 5.431, 17.87], [3.048, 6.274, 17.864], [-3.379, 5.875, 17.766], [-5.707, 6.728, 17.824], [-0.45, 2.176, 17.929], [-2.803, 2.981, 17.862], [-1.617, 7.966, 17.732], [3.657, 3.382, 17.783], [1.315, 4.18, 17.885], [-1.031, 5.079, 17.842], [0.438, 8.554, 19.945], [-5.407, 5.249, 19.941], [-0.147, 0.689, 19.989], [5.108, 6.893, 19.996], [2.784, 7.735, 19.976], [-3.65, 7.313, 19.914], [1.622, 2.755, 19.985], [-0.73, 3.596, 20.008], [-3.073, 4.42, 19.943], [-1.907, 9.37, 19.943], [3.37, 4.813, 19.984], [1.035, 5.659, 19.993], [-1.313, 6.489, 19.944], [0.142, 10.006, 22.055], [-5.714, 6.705, 22.098], [-0.442, 2.133, 22.136], [-2.765, 2.962, 22.116], [-5.111, 3.791, 22.058], [3.659, 3.361, 22.106], [1.328, 4.204, 22.158], [-1.005, 5.043, 22.122], [-3.359, 5.861, 22.06], [5.408, 5.441, 22.116], [3.088, 6.275, 22.132], [0.746, 7.093, 22.093], [-1.612, 7.93, 22.069]]}, "structure_relaxed_in_r2scan": {"lattice_angstrom": [[7.62, 5.388, 0.0], [-7.62, 5.388, 0.0], [-0.572, -2.99, 39.968]], "species": ["V", "V", "V", "V", "V", "V", "V", "V", "V", "V", "V", "V", "V", "V", "V", "V", "V", "V", "V", "V", "V", "V", "V", "V", "V", "V", "S", "S", "S", "S", "S", "S", "Zn", "Zn", "S", "S", "Zn", "S", "S", "Zn", "Zn", "Zn", "Zn", "Zn", "Zn", "S", "Zn", "S", "S", "S", "S", "S", "S", "S", "Zn", "Zn", "Zn", "Zn", "S", "S", "S", "S", "Zn", "Zn", "Zn", "Zn", "S", "S", "S", "S", "Zn", "Zn", "Zn", "Zn", "S", "S", "S", "S", "Zn", "Zn", "Zn", "Zn", "S", "S", "S", "S", "Zn", "Zn", "Zn", "Zn", "S", "S", "S", "S", "Zn", "Zn", "Zn", "Zn", "S", "S", "S", "S", "Zn", "Zn", "Zn", "Zn", "S", "S", "S", "Zn", "S", "Zn", "Zn", "Zn", "Zn", "S", "Zn", "S", "Zn", "S", "Zn", "S", "Zn", "Zn", "Zn", "S", "S", "S", "S", "S", "V", "V", "V", "V", "V", "V", "V", "V", "V", "V", "S", "S", "S", "V", "V", "V", "V", "V", "V", "V", "V", "V", "V", "V", "V", "V", "V", "V", "V", "V", "V", "V", "V", "V", "V", "V", "V", "V", "V", "V", "V", "V", "V", "V", "V", "V", "V", "V", "V", "V", "V", "V", "V", "V", "V", "V", "V", "V", "V", "V", "V", "V", "V", "V", "V"], "cartesian_positions_angstrom": [[-6.603, 6.135, -15.854], [2.759, 2.849, -15.86], [-1.353, 1.575, -15.815], [-4.23, 5.336, -15.816], [0.405, 3.633, -15.821], [-0.729, 9.463, -15.802], [-2.479, 7.385, -15.814], [4.524, 4.89, -15.811], [3.945, 7.768, -15.791], [-0.133, 6.584, -15.799], [-1.912, 4.492, -15.77], [1.65, 8.625, -15.741], [2.171, 5.718, -15.737], [-4.566, 6.863, -13.812], [6.658, 5.521, -13.758], [0.691, 2.119, -13.787], [0.078, 5.078, -13.779], [-2.87, 8.805, -13.77], [-3.901, 3.89, -13.76], [-1.619, 2.965, -13.69], [1.958, 7.194, -13.666], [-2.235, 6.065, -13.642], [-0.434, 8.113, -13.637], [-6.183, 4.76, -13.615], [4.272, 6.248, -13.622], [2.356, 4.174, -13.595], [0.19, 6.554, -12.096], [-4.124, 5.448, -12.076], [3.889, 7.837, -12.042], [0.277, 3.53, -12.042], [-0.101, 9.804, -11.849], [3.935, 4.584, -11.876], [-1.335, 1.49, -11.596], [-2.083, 7.865, -11.522], [1.816, 1.474, -9.581], [1.998, 6.828, -9.504], [3.773, 5.423, -9.512], [-1.971, 6.802, -9.486], [5.803, 6.574, -9.401], [-3.961, 5.576, -9.517], [-7.461, 5.352, -9.361], [0.074, 5.716, -9.314], [1.868, 2.663, -7.646], [1.993, 8.021, -7.581], [-1.894, 2.741, -7.655], [-3.796, 4.079, -7.708], [-1.935, 8.122, -7.558], [3.78, 4.026, -7.637], [-0.009, 4.085, -7.662], [0.048, 9.337, -7.564], [1.922, 6.712, -5.667], [-1.911, 6.725, -5.698], [-1.903, 1.367, -5.736], [1.9, 1.349, -5.708], [-3.818, 5.377, -5.747], [-0.001, 0.006, -5.72], [0.002, 5.387, -5.719], [3.824, 5.38, -5.732], [-3.81, 4.041, -3.81], [0.0, 9.429, -3.81], [0.0, 4.041, -3.81], [3.81, 4.041, -3.81], [-1.905, 8.082, -3.81], [1.905, 2.694, -3.81], [1.905, 8.082, -3.81], [-1.905, 2.694, -3.81], [-1.905, 6.735, -1.905], [1.905, 1.347, -1.905], [1.905, 6.735, -1.905], [-1.905, 1.347, -1.905], [0.0, 0.0, -1.905], [3.81, 5.388, -1.905], [-3.81, 5.388, -1.905], [0.0, 5.388, -1.905], [0.0, 9.429, 0.0], [3.81, 4.041, 0.0], [-3.81, 4.041, 0.0], [0.0, 4.041, 0.0], [1.905, 2.694, 0.0], [-1.905, 2.694, 0.0], [-1.905, 8.082, 0.0], [1.905, 8.082, 0.0], [1.905, 1.347, 1.905], [-1.905, 1.347, 1.905], [-1.905, 6.735, 1.905], [1.905, 6.735, 1.905], [3.81, 5.388, 1.905], [0.0, 5.388, 1.905], [-7.62, 5.388, 1.905], [-3.81, 5.388, 1.905], [3.81, 4.041, 3.81], [0.0, 4.041, 3.81], [0.0, 9.429, 3.81], [-3.81, 4.041, 3.81], [-1.905, 2.694, 3.81], [1.905, 8.082, 3.81], [1.905, 2.694, 3.81], [-1.905, 8.082, 3.81], [-1.887, 1.342, 5.706], [1.906, 6.704, 5.679], [1.899, 1.364, 5.732], [-1.914, 6.748, 5.738], [-0.021, 5.387, 5.728], [-3.816, 5.393, 5.713], [3.826, 5.386, 5.709], [0.016, -0.012, 5.726], [3.808, 4.053, 7.627], [0.038, 9.394, 7.637], [-3.807, 3.967, 7.601], [-1.828, 2.72, 7.574], [-0.025, 4.132, 7.713], [1.871, 2.749, 7.62], [1.889, 8.021, 7.571], [-1.917, 8.082, 7.663], [-3.835, 5.419, 9.349], [5.86, 6.607, 9.362], [3.844, 5.438, 9.481], [1.824, 6.625, 9.436], [0.248, 10.682, 9.558], [-5.661, 6.876, 9.537], [-0.23, 5.41, 9.724], [-2.045, 6.907, 9.645], [-3.92, 7.559, 11.178], [2.256, 7.632, 11.405], [-1.292, 1.413, 11.545], [0.487, 9.533, 11.708], [-3.917, 4.74, 11.655], [-0.558, 4.445, 11.866], [3.991, 5.074, 11.845], [1.473, 2.43, 13.17], [-2.331, 4.809, 13.376], [2.365, 9.183, 13.394], [-0.854, 8.738, 13.438], [-4.588, 6.19, 13.458], [3.582, 3.469, 13.492], [2.944, 6.262, 13.589], [-7.275, 5.705, 13.577], [0.895, 4.634, 13.688], [-0.819, 2.696, 13.646], [5.373, 5.739, 13.7], [-2.422, 7.111, 13.601], [-3.208, 2.665, 13.908], [0.821, 7.132, 14.024], [1.55, 2.711, 15.528], [-3.209, 4.412, 15.636], [-1.227, 6.514, 15.558], [-1.93, 9.546, 15.653], [3.326, 4.767, 15.665], [2.675, 7.798, 15.705], [0.368, 8.785, 15.671], [-5.533, 5.334, 15.723], [-3.624, 7.298, 15.708], [-0.777, 3.779, 15.8], [5.011, 6.953, 15.845], [-0.285, 0.89, 15.862], [1.067, 5.722, 15.877], [0.694, 7.144, 17.869], [-5.15, 3.792, 17.812], [0.144, 10.058, 17.853], [5.411, 5.428, 17.869], [3.049, 6.267, 17.85], [-3.373, 5.874, 17.758], [-5.687, 6.719, 17.81], [-0.435, 2.154, 17.91], [-2.805, 2.968, 17.848], [-1.614, 7.949, 17.718], [3.658, 3.352, 17.799], [1.327, 4.162, 17.87], [-1.026, 5.066, 17.814], [0.436, 8.545, 19.934], [-5.4, 5.214, 19.934], [-0.132, 0.663, 19.971], [5.103, 6.88, 19.965], [2.773, 7.72, 19.953], [-3.642, 7.286, 19.908], [1.639, 2.734, 19.944], [-0.732, 3.589, 19.949], [-3.078, 4.394, 19.91], [-1.901, 9.352, 19.932], [3.369, 4.798, 19.943], [1.032, 5.652, 19.973], [-1.312, 6.469, 19.91], [0.143, 9.99, 22.034], [-5.722, 6.691, 22.067], [-0.444, 2.117, 22.072], [-2.756, 2.942, 22.066], [-5.109, 3.765, 22.041], [3.643, 3.356, 22.062], [1.326, 4.193, 22.101], [-0.995, 5.02, 22.069], [-3.35, 5.834, 22.046], [5.393, 5.429, 22.064], [3.096, 6.256, 22.077], [0.762, 7.07, 22.071], [-1.611, 7.925, 22.054]]}}, {"contact_face": "(100)", "contact_strains_percent": [4.3, -1.7], "area_angstrom2": 82.1, "formula": "S52V82Zn45", "electron_barrier_eV": 1.1, "hole_barrier_eV": 2.26, "interface_energy_J_per_m2": 0.21, "rough_electron_barriers_at_the_semiconductors_upper_and_lower_faces_from_the_field_in_its_middle_eV": [0.72, 1.48], "depth_of_the_deepest_atom_whose_bonding_differs_from_the_bulks_angstrom": 4.2, "k_mesh": [4, 2, 1], "largest_force_eV_per_angstrom": 0.061, "relaxation_settled": true, "thickest_mixed_layer_angstrom": 0.9, "contact_atoms": 82, "contact_atoms_over_3.6_angstrom_from_the_semiconductors": 50, "structure_from_the_learned_potential": {"lattice_angstrom": [[3.81, 5.388, 0.0], [-11.43, 5.388, 0.0], [-2.602, 1.665, 36.293]], "species": ["V", "V", "V", "V", "V", "V", "V", "V", "V", "V", "V", "V", "V", "V", "V", "V", "V", "V", "V", "V", "V", "V", "V", "V", "V", "V", "V", "S", "S", "S", "S", "S", "Zn", "Zn", "V", "S", "Zn", "S", "Zn", "Zn", "Zn", "S", "S", "S", "S", "Zn", "Zn", "S", "S", "S", "S", "Zn", "Zn", "Zn", "Zn", "S", "S", "S", "S", "Zn", "Zn", "Zn", "Zn", "S", "S", "S", "S", "Zn", "Zn", "Zn", "Zn", "S", "S", "S", "S", "Zn", "Zn", "Zn", "Zn", "S", "S", "S", "S", "Zn", "Zn", "Zn", "Zn", "S", "S", "S", "S", "Zn", "Zn", "Zn", "Zn", "S", "S", "S", "S", "Zn", "Zn", "Zn", "Zn", "S", "Zn", "S", "S", "Zn", "S", "Zn", "Zn", "Zn", "Zn", "S", "S", "Zn", "Zn", "S", "S", "Zn", "S", "S", "S", "S", "S", "V", "V", "V", "V", "V", "V", "V", "V", "V", "V", "V", "V", "V", "V", "V", "V", "V", "V", "V", "V", "V", "V", "V", "V", "V", "V", "V", "V", "V", "V", "V", "V", "V", "V", "V", "V", "V", "V", "V", "V", "V", "V", "V", "V", "V", "V", "V", "V", "V", "V", "V", "V", "V", "V"], "cartesian_positions_angstrom": [[-6.635, 9.055, -14.889], [-3.686, 8.447, -14.889], [-7.049, 6.073, -14.892], [-4.103, 5.481, -14.864], [-1.102, 4.909, -14.823], [-4.508, 2.502, -14.835], [-10.004, 6.702, -14.822], [-1.536, 1.921, -14.79], [1.88, 4.336, -14.789], [-8.748, 4.869, -13.466], [0.201, 3.168, -13.396], [-2.405, 6.685, -13.418], [-2.808, 3.7, -13.396], [-5.803, 4.27, -13.426], [-8.387, 7.864, -13.366], [0.601, 6.145, -13.322], [-5.388, 7.236, -13.367], [3.563, 5.549, -13.272], [-6.727, 9.027, -12.112], [-7.138, 5.996, -12.002], [-4.544, 2.517, -11.938], [-1.138, 4.932, -11.906], [-4.064, 5.448, -11.932], [-3.711, 8.403, -11.921], [-1.489, 1.936, -11.751], [1.97, 4.577, -11.74], [-10.012, 6.702, -11.735], [0.243, 3.25, -11.016], [-8.873, 4.719, -11.03], [-2.838, 3.651, -10.937], [-5.83, 4.348, -10.954], [-2.386, 6.674, -10.914], [-8.171, 8.018, -10.452], [-5.598, 7.255, -10.317], [-7.399, 10.597, -10.146], [2.035, 6.288, -9.65], [-0.043, 5.253, -9.518], [-9.624, 6.752, -9.123], [-7.277, 5.885, -8.966], [-5.781, 7.899, -7.849], [-1.991, 2.638, -7.598], [-7.561, 9.5, -7.777], [-3.783, 4.064, -7.758], [-7.646, 4.034, -7.612], [-0.134, 4.07, -7.564], [1.889, 2.934, -7.448], [-5.666, 3.024, -7.214], [-5.7, 6.745, -5.759], [-1.94, 6.72, -5.708], [-9.518, 6.77, -5.69], [-1.887, 1.301, -5.725], [-7.622, 5.415, -5.684], [-3.835, 5.321, -5.79], [0.052, -0.033, -5.778], [-0.02, 5.419, -5.672], [-7.62, 4.041, -3.81], [-3.81, 4.041, -3.81], [-7.62, 9.429, -3.81], [0.0, 4.041, -3.81], [-5.715, 8.082, -3.81], [-5.715, 2.694, -3.81], [-9.525, 8.082, -3.81], [-1.905, 2.694, -3.81], [-5.715, 6.735, -1.905], [-1.905, 6.735, -1.905], [-9.525, 6.735, -1.905], [-1.905, 1.347, -1.905], [-7.62, 5.388, -1.905], [-3.81, 5.388, -1.905], [0.0, 0.0, -1.905], [0.0, 5.388, -1.905], [-7.62, 4.041, 0.0], [-3.81, 4.041, 0.0], [-7.62, 9.429, 0.0], [0.0, 4.041, 0.0], [-5.715, 8.082, 0.0], [-5.715, 2.694, 0.0], [-9.525, 8.082, 0.0], [-1.905, 2.694, 0.0], [-5.715, 6.735, 1.905], [-1.905, 6.735, 1.905], [-9.525, 6.735, 1.905], [-1.905, 1.347, 1.905], [-7.62, 5.388, 1.905], [-3.81, 5.388, 1.905], [0.0, 0.0, 1.905], [0.0, 5.388, 1.905], [-7.62, 4.041, 3.81], [-3.81, 4.041, 3.81], [-7.62, 9.429, 3.81], [0.0, 4.041, 3.81], [-5.715, 8.082, 3.81], [-5.715, 2.694, 3.81], [1.905, 2.694, 3.81], [-1.905, 2.694, 3.81], [-5.719, 6.693, 5.636], [-1.865, 6.715, 5.674], [-9.564, 6.749, 5.807], [-1.902, 1.389, 5.822], [-7.659, 5.417, 5.661], [-3.775, 5.387, 5.699], [-0.043, -0.002, 5.715], [0.046, 5.357, 5.736], [-7.678, 4.002, 7.527], [-5.67, 2.828, 7.421], [-7.715, 9.406, 7.647], [-3.722, 4.048, 7.644], [-5.798, 8.093, 7.458], [0.059, 4.054, 7.736], [-1.83, 2.684, 7.804], [-9.564, 7.975, 7.818], [-7.701, 5.537, 9.185], [-3.827, 5.599, 9.354], [-1.844, 6.85, 9.266], [-5.826, 6.743, 9.254], [0.117, 5.589, 9.479], [-7.695, 10.701, 9.53], [-9.6, 6.529, 9.947], [-1.773, 1.464, 9.972], [-1.979, 7.758, 11.342], [-7.868, 8.996, 11.385], [0.423, 4.077, 11.411], [-4.79, 8.392, 11.618], [-5.512, 5.216, 11.779], [-2.572, 4.708, 11.577], [-9.659, 7.692, 12.237], [-6.696, 7.177, 12.437], [-1.353, 2.776, 12.29], [-9.926, 4.869, 12.369], [2.238, 5.371, 12.33], [-3.8, 6.492, 12.701], [-0.72, 5.821, 12.59], [-7.144, 4.17, 12.857], [-4.131, 3.542, 12.798], [0.082, 1.147, 13.792], [-7.952, 8.966, 13.847], [-8.391, 6.003, 13.935], [0.497, 4.092, 13.868], [-5.058, 8.323, 14.07], [-2.871, 1.682, 13.956], [-2.047, 7.682, 14.081], [-5.402, 5.358, 14.197], [-2.436, 4.701, 14.076], [-9.677, 7.753, 15.306], [-6.275, 10.155, 15.373], [-6.727, 7.167, 15.45], [2.223, 5.305, 15.329], [-1.183, 2.893, 15.387], [-0.745, 5.881, 15.469], [-3.706, 6.532, 15.583], [-7.13, 4.134, 15.576], [-4.138, 3.499, 15.578], [-5.414, 5.348, 17.066], [-2.021, 7.709, 17.053], [-2.424, 4.71, 17.033], [-8.403, 5.963, 16.944], [-5.026, 8.335, 17.006], [0.083, 1.144, 16.879], [-7.97, 8.942, 16.889], [-2.849, 1.712, 16.966], [0.522, 4.114, 16.912], [-6.705, 7.149, 18.45], [-7.115, 4.147, 18.481], [-3.706, 6.54, 18.511], [-9.655, 7.741, 18.388], [-6.278, 10.143, 18.402], [-1.168, 2.933, 18.435], [2.206, 5.333, 18.408], [-4.129, 3.532, 18.505], [-0.734, 5.931, 18.471], [-7.963, 8.936, 19.882], [-8.392, 5.942, 19.898], [-4.999, 8.345, 19.932], [0.506, 4.15, 19.911], [0.084, 1.16, 19.881], [-2.425, 4.754, 19.983], [-2.866, 1.764, 19.949], [-5.406, 5.355, 19.957], [-2.005, 7.751, 19.987]]}, "structure_relaxed_in_r2scan": {"lattice_angstrom": [[3.81, 5.388, 0.0], [-11.43, 5.388, 0.0], [-2.499, 1.762, 36.204]], "species": ["V", "V", "V", "V", "V", "V", "V", "V", "V", "V", "V", "V", "V", "V", "V", "V", "V", "V", "V", "V", "V", "V", "V", "V", "V", "V", "V", "S", "S", "S", "S", "S", "Zn", "Zn", "V", "S", "Zn", "S", "Zn", "Zn", "Zn", "S", "S", "S", "S", "Zn", "Zn", "S", "S", "S", "S", "Zn", "Zn", "Zn", "Zn", "S", "S", "S", "S", "Zn", "Zn", "Zn", "Zn", "S", "S", "S", "S", "Zn", "Zn", "Zn", "Zn", "S", "S", "S", "S", "Zn", "Zn", "Zn", "Zn", "S", "S", "S", "S", "Zn", "Zn", "Zn", "Zn", "S", "S", "S", "S", "Zn", "Zn", "Zn", "Zn", "S", "S", "S", "S", "Zn", "Zn", "Zn", "Zn", "S", "Zn", "S", "S", "Zn", "S", "Zn", "Zn", "Zn", "Zn", "S", "S", "Zn", "Zn", "S", "S", "Zn", "S", "S", "S", "S", "S", "V", "V", "V", "V", "V", "V", "V", "V", "V", "V", "V", "V", "V", "V", "V", "V", "V", "V", "V", "V", "V", "V", "V", "V", "V", "V", "V", "V", "V", "V", "V", "V", "V", "V", "V", "V", "V", "V", "V", "V", "V", "V", "V", "V", "V", "V", "V", "V", "V", "V", "V", "V", "V", "V"], "cartesian_positions_angstrom": [[-6.679, 9.072, -14.886], [-3.725, 8.439, -14.878], [-7.072, 6.088, -14.889], [-4.125, 5.5, -14.829], [-1.146, 4.909, -14.786], [-4.548, 2.51, -14.793], [-10.034, 6.72, -14.819], [-1.581, 1.908, -14.766], [1.827, 4.333, -14.764], [-8.81, 4.866, -13.49], [0.154, 3.145, -13.393], [-2.439, 6.681, -13.387], [-2.845, 3.688, -13.386], [-5.824, 4.273, -13.429], [-8.426, 7.86, -13.372], [0.548, 6.127, -13.317], [-5.427, 7.242, -13.38], [3.507, 5.556, -13.288], [-6.795, 9.026, -12.135], [-7.181, 5.97, -12.044], [-4.573, 2.497, -11.947], [-1.156, 4.897, -11.881], [-4.082, 5.461, -11.913], [-3.729, 8.392, -11.901], [-1.54, 1.871, -11.747], [1.961, 4.54, -11.765], [-10.032, 6.683, -11.762], [0.229, 3.215, -11.014], [-8.917, 4.708, -11.075], [-2.867, 3.608, -10.919], [-5.845, 4.372, -10.936], [-2.389, 6.661, -10.882], [-8.181, 7.988, -10.439], [-5.632, 7.27, -10.362], [-7.44, 10.567, -10.159], [2.077, 6.353, -9.521], [0.043, 5.266, -9.575], [-9.632, 6.724, -9.115], [-7.296, 5.907, -9.015], [-5.717, 7.871, -7.871], [-1.951, 2.616, -7.621], [-7.532, 9.462, -7.75], [-3.751, 4.058, -7.734], [-7.611, 4.061, -7.626], [-0.11, 4.092, -7.576], [1.895, 2.93, -7.461], [-5.645, 3.034, -7.214], [-5.681, 6.744, -5.742], [-1.927, 6.724, -5.702], [-9.508, 6.77, -5.684], [-1.87, 1.304, -5.704], [-7.608, 5.421, -5.697], [-3.821, 5.324, -5.794], [0.068, -0.041, -5.797], [-0.0, 5.425, -5.683], [-7.62, 4.041, -3.81], [-3.81, 4.041, -3.81], [-7.62, 9.429, -3.81], [0.0, 4.041, -3.81], [-5.715, 8.082, -3.81], [-5.715, 2.694, -3.81], [-9.525, 8.082, -3.81], [-1.905, 2.694, -3.81], [-5.715, 6.735, -1.905], [-1.905, 6.735, -1.905], [-9.525, 6.735, -1.905], [-1.905, 1.347, -1.905], [-7.62, 5.388, -1.905], [-3.81, 5.388, -1.905], [0.0, 0.0, -1.905], [0.0, 5.388, -1.905], [-7.62, 4.041, 0.0], [-3.81, 4.041, 0.0], [-7.62, 9.429, 0.0], [0.0, 4.041, 0.0], [-5.715, 8.082, 0.0], [-5.715, 2.694, 0.0], [-9.525, 8.082, 0.0], [-1.905, 2.694, 0.0], [-5.715, 6.735, 1.905], [-1.905, 6.735, 1.905], [-9.525, 6.735, 1.905], [-1.905, 1.347, 1.905], [-7.62, 5.388, 1.905], [-3.81, 5.388, 1.905], [0.0, 0.0, 1.905], [0.0, 5.388, 1.905], [-7.62, 4.041, 3.81], [-3.81, 4.041, 3.81], [-7.62, 9.429, 3.81], [0.0, 4.041, 3.81], [-5.715, 8.082, 3.81], [-5.715, 2.694, 3.81], [1.905, 2.694, 3.81], [-1.905, 2.694, 3.81], [-5.698, 6.699, 5.628], [-1.859, 6.726, 5.684], [-9.547, 6.747, 5.774], [-1.893, 1.38, 5.788], [-7.639, 5.423, 5.657], [-3.763, 5.391, 5.693], [-0.026, -0.004, 5.722], [0.05, 5.362, 5.737], [-7.634, 4.012, 7.52], [-5.649, 2.812, 7.47], [-7.679, 9.408, 7.637], [-3.698, 4.034, 7.61], [-5.761, 8.118, 7.449], [0.058, 4.054, 7.701], [-1.805, 2.648, 7.789], [-9.551, 7.99, 7.789], [-7.65, 5.607, 9.132], [-3.771, 5.636, 9.251], [-1.791, 6.835, 9.322], [-5.743, 6.756, 9.232], [0.164, 5.524, 9.508], [-7.644, 10.717, 9.548], [-9.562, 6.625, 9.779], [-1.768, 1.446, 9.844], [-2.052, 7.694, 11.413], [-7.889, 8.98, 11.459], [0.42, 4.069, 11.461], [-4.869, 8.357, 11.703], [-5.602, 5.196, 11.808], [-2.59, 4.685, 11.651], [-9.707, 7.645, 12.331], [-6.738, 7.142, 12.56], [-1.355, 2.778, 12.433], [-9.983, 4.798, 12.59], [2.242, 5.377, 12.474], [-3.874, 6.444, 12.767], [-0.741, 5.795, 12.71], [-7.19, 4.118, 12.92], [-4.176, 3.519, 12.858], [0.04, 1.123, 13.896], [-8.035, 8.921, 13.935], [-8.448, 5.947, 14.035], [0.445, 4.076, 13.944], [-5.099, 8.308, 14.166], [-2.897, 1.676, 14.027], [-2.088, 7.671, 14.145], [-5.473, 5.328, 14.246], [-2.491, 4.68, 14.143], [-9.737, 7.712, 15.383], [-6.359, 10.111, 15.459], [-6.802, 7.131, 15.511], [2.156, 5.278, 15.403], [-1.23, 2.872, 15.45], [-0.787, 5.87, 15.509], [-3.771, 6.512, 15.636], [-7.19, 4.094, 15.638], [-4.169, 3.475, 15.612], [-5.448, 5.32, 17.111], [-2.047, 7.694, 17.092], [-2.45, 4.707, 17.067], [-8.445, 5.931, 16.985], [-5.06, 8.314, 17.052], [0.049, 1.133, 16.894], [-8.021, 8.919, 16.909], [-2.872, 1.708, 16.991], [0.49, 4.1, 16.917], [-6.678, 7.173, 18.432], [-7.093, 4.175, 18.492], [-3.698, 6.565, 18.525], [-9.629, 7.765, 18.37], [-6.269, 10.16, 18.398], [-1.144, 2.966, 18.432], [2.221, 5.371, 18.386], [-4.12, 3.556, 18.51], [-0.737, 5.947, 18.448], [-7.897, 8.996, 19.833], [-8.324, 6.022, 19.854], [-4.942, 8.426, 19.924], [0.581, 4.235, 19.847], [0.156, 1.239, 19.821], [-2.394, 4.823, 19.966], [-2.844, 1.842, 19.9], [-5.358, 5.425, 19.927], [-1.959, 7.826, 19.968]]}}], "notes_on_the_results": {"notes": ["in cells 1, 2, 3 and 4 the two interfaces together are rich in the semiconductor's anions, as the search could choose among a face's endings and add atoms; a real contact with fewer to draw on could have another barrier", "a negative interface energy may mean that the two crystals gain by reacting, or may come from where a free chemical potential was put in its range. The barrier is that of the arrangements found, and another search could give a different one", "the search could add or remove atoms at the chemical potentials given, as if from a reservoir, and the interface energy includes what that gained; had the two crystals been their only source, with pure elements left over, the same cells would give 0.94 J/m², or less if those elements reacted in turn", "the calculated gap is 0.2 to 0.4 eV narrower than the measured one"]}, "run_times": ["structure search with the learned potential PET-MAD, 6 runs (90 to 205 atoms): 686 to 983 s each on 16 vCPUs (AMD EPYC).", "r²SCAN relaxation in our DFT code, 4 runs (90 to 196 atoms): 353 to 881 s each on 16 vCPUs (AMD EPYC, Intel Xeon).", "r²SCAN single point in our DFT code (196 atoms): 555 s on 60 vCPUs (AMD EPYC).", "r²SCAN single point in our DFT code, 2 runs (90 to 179 atoms): 125 to 285 s each on 16 vCPUs (Intel Xeon).", "r²SCAN single point in our DFT code (195 atoms): 254 s on 60 vCPUs (AMD EPYC)."]}